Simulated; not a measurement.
{"formula": "K2Sc2Sb2S", "space_group": "I4/mmm", "property": "electric field gradients and quadrupole couplings", "method": {"name": "r²SCAN+rVV10", "program": "dft", "known_error": "In our tests on 74 crystals, 83 quadrupole couplings of various elements lay typically 10% from the measured ones, and within 25% four times in five, though small ones can be far off."}, "notes": ["The gradients are for atoms at rest. Vzz is the tensor's principal value of largest size. A coupling is the size of eQVzz/h, for the isotope's tabulated quadrupole moment Q (Stone, IAEA, INDC(NDS)-0833, 2021).", "Spin–orbit coupling is left out, which can move the gradients at and beside Sb. In our tests it moved some heavy elements' by next to nothing, and Bi's in Bi₂Se₃ by over half."], "caution": "Some of these results are doubtful; see the notes after them.", "values": {"sites": {"K": {"Vzz_1e21_V_per_m2": -1.02, "asymmetry": 0.0, "isotope": "39K", "quadrupole_coupling_size_MHz": 1.49, "highest_NQR_line_MHz": 0.745}, "Sc": {"Vzz_1e21_V_per_m2": -3.9, "asymmetry": 0.85, "isotope": "45Sc", "quadrupole_coupling_size_MHz": 20.8, "highest_NQR_line_MHz": 4.1}, "Sb": {"Vzz_1e21_V_per_m2": -3.34, "asymmetry": 0.0, "Vzz_axis": "along c", "isotope": "121Sb", "quadrupole_coupling_size_MHz": 43.9, "highest_NQR_line_MHz": 13.2}, "S": {"Vzz_1e21_V_per_m2": -0.66, "asymmetry": 0.0, "isotope": "33S", "quadrupole_coupling_size_MHz": 1.11, "highest_NQR_line_MHz": 0.553}}}, "structure": {"cell": {"a": 4.899, "c": 17.511}, "sites": [["K", "4e", 0, 0, 0.181], ["Sc", "4c", 0, 0.5, 0], ["Sb", "4e", 0, 0, 0.3905], ["S", "2a", 0, 0, 0]], "relaxed_in": "r²SCAN+rVV10", "starting_structure": "a calculated one from the Alexandria database"}, "ground_state": {"method": "r²SCAN+rVV10", "program": "dft", "energy_above_hull_meV_per_atom": 0, "magnetic_order": "none"}, "notes_on_the_results": {"notes": ["By Löwdin's projections, Sb's p orbital along the axis of Vzz holds 1.45 electrons, and the two across it 1.43 each on average. These counts move charge from anions to cations, so they compare only between sites with like neighbours, and to about 0.03 electron. In our tests an imbalance of under 0.2 electron followed the gradient poorly.", "At K, Sc and S, a coarser mesh of k-points may change the gradient by up to a quarter, or by 0.04 × 10²¹ V/m² where it is small.", "Where the asymmetry is near 1, Vzz's sign and axis say little."]}, "run_times": {"this_property": ["r²SCAN+rVV10 single point with electric field gradients, 2 runs (7 atoms): 7 s (972 k-points) and 9 s (1,944 k-points) on 16 vCPUs (AMD EPYC).", "r²SCAN+rVV10 single point (7 atoms, 392 k-points): 25 s on 4 vCPUs (Intel Xeon).", "Together these used 5.9 vCPU-minutes."]}}